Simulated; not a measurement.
{"material": "P-3m1 PtTe₂(0001) on Pnnm Zr₂Se(100)", "family": "joints between two conductors", "design": {"substrate": "Zr2Se", "film": "PtTe2", "fit": 1}, "method": "One abrupt interface between two stoichiometric slabs in vacuum, at 0 K, with the film strained to the substrate. Indices are on the axes of each space group's standard setting. Each crystal was relaxed beforehand in r²SCAN+rVV10 in VASP. The learned potential PET-MAD ranked its faces and endings, and with D3 chose the arrangement, and but for magnetic metals and some other magnets set the film's thinning and inner displacements and each slab's far face, which DFT holds as they are. r²SCAN+rVV10 in our DFT code (PAW, 480 eV, dipole correction) relaxed up to 6 Å on each side of the interface, and the same atoms of each slab alone, for up to three pairs of endings. The values are those of the pair with the highest work of separation less the cost of its two cuts, which is the potential's less what the bare slabs gain in DFT.", "check_against_measurements": {"summary": "The works were compared with published values for 30 pairs. The 6 pairs of solid elements, whose values rest on estimated surface energies, were 0.27 J/m² off (root mean square), but the 24 of a metal on a carbide, nitride or boride, mostly measured as liquid drops and then raised by 28% (the median by which the solid metals' calculated surface energies exceed their liquids' measured surface tensions), were 1.3 J/m² too high on average, and their differences hardly beat predicting none (1.15 against 1.26 J/m²). The work functions of 41 faces, nearly all of elements, were 0.31 eV off, and 0.11 eV too low on average. Works between other compounds, and the distance, are unchecked. About a fifth of the library was added after this comparison: most of its magnets, ordered alloys and semimetals, every crystal of over 24 atoms, and those with Pr, Nd or a noble gas.", "properties": {"work of separation": {"bar": "missed, with an error in a change of 1.18 J/m², against a bar of 0.45 and 1.44 for predicting no change", "least_change_taken_as_resolved": "1.45 J/m²"}, "contact potential": {"bar": "missed, with an error in a change of 0.41 eV, against a bar of 0.30 and 0.82 for predicting no change", "least_change_taken_as_resolved": "0.45 eV"}}}, "warnings": ["Only those faces of Zr₂Se that have small cells were tried, so it may have one of lower energy.", "Nothing tests how far the two crystals would react in time, or whether this interface could be grown. Other faces, endings or oxygen contents can give very different values."], "caution": "Some of these results are doubtful; see the notes after them.", "substrate": {"formula": "Zr2Se", "space_group": "Pnnm", "lattice_lengths_A": [12.661, 15.819, 3.618], "face": "(100)", "cells_in_the_ending": 1, "outer_planes_before_relaxing": "Se, ZrSe at 0.8 Å, Zr at 1.3 Å, Zr at 1.7 Å (the cut goes through a plane of Se₂, and leaves it partly filled, with Se)", "on_the_relaxed_bare_face": "each element's outermost atom lies at a depth of 0.0 Å for Se and 0.9 Å for Zr", "bare_work_function_eV": 3.91}, "film": {"formula": "PtTe2", "space_group": "P-3m1", "lattice_lengths_A": [4.042, 4.042, 5.304], "face": "(0001)", "cells_in_the_ending": 1, "outer_planes_before_relaxing": "Te, Pt at 1.4 Å, Te at 2.7 Å", "on_the_relaxed_bare_face": "each element's outermost atom lies at a depth of 0.0 Å for Te and 1.4 Å for Pt", "note": "The lattice lengths are the unstrained crystal's, and the bare levels the strained film's.", "bare_work_function_eV": 4.49}, "fit": "8 cells of PtTe₂(0001) on 2 of Zr₂Se(100), with [1-100] along [001], in 114.5 Å² and 144 atoms; the film is strained by +3.4% and −2.2% in the plane and −0.4% along its normal", "values": {"work_of_separation_J_per_m2": 1.16, "shortest_distance_across_A": 2.84, "contact_potential_eV": 0.58}, "standard_errors": {}, "definitions": {"work_of_separation_J_per_m2": "The energy to part the interface into two relaxed slabs, with the film still strained.", "shortest_distance_across_A": "The shortest distance between an atom of the substrate and one of the film.", "contact_potential_eV": "The film's work function less the substrate's, on the bare faces that join."}, "search": ["the learned potential PET-MAD, with D3's dispersion, relaxed 32 placings, and has a work of separation of 1.18 J/m² for this one", "Zr₂Se ends, before relaxing and in one cell of its face, in Se, ZrSe at 0.8 Å, Zr at 1.3 Å, Zr at 1.7 Å (the cut goes through a plane of Se₂, and leaves it partly filled, with Se)", "PtTe₂ ends, before relaxing and in one cell of its face, in Te, Pt at 1.4 Å, Te at 2.7 Å"], "other_endings": [], "bonding": "shortest distance across 2.84 Å (Te–Zr, the film's atom first); contacts within 1.17 times their covalent radii and 0.7 Å of both atoms' shortest: Te–Zr 12.2 per nm² at 2.84–3.56 Å", "structure": {"cell_A": [[7.236, 0.0, 0.0], [0.0, 15.819, 0.0], [0.0, 0.0, 40.96]], "symbols": "Se Zr Se Zr Zr Zr Se Zr Zr Zr Zr Se Zr Zr Zr Se Zr Se Se Zr Se Zr Zr Zr Se Zr Zr Zr Zr Se Zr Zr Zr Se Zr Se Se Zr Se Zr Zr Zr Se Zr Zr Zr Zr Se Zr Zr Zr Se Zr Se Se Zr Se Zr Zr Zr Se Zr Zr Zr Zr Se Zr Zr Zr Se Zr Se Te Pt Te Te Pt Te Te Pt Te Te Pt Te Te Pt Te Te Pt Te Te Pt Te Te Pt Te Te Pt Te Te Pt Te Te Pt Te Te Pt Te Te Pt Te Te Pt Te Te Pt Te Te Pt Te Te Pt Te Te Pt Te Te Pt Te Te Pt Te Te Pt Te Te Pt Te Te Pt Te Te Pt Te", "substrate_atoms": 72, "positions_from_the_learned_potential_A": [[1.81, 9.11, 6.51], [7.23, 10.94, 7.38], [1.81, 5.48, 7.31], [7.23, 7.5, 7.86], [7.23, 14.64, 8.29], [1.81, 1.27, 8.65], [1.81, 12.53, 8.65], [7.23, 4.0, 8.74], [1.81, 9.63, 9.33], [1.81, 6.15, 10.08], [7.23, 11.91, 10.7], [1.81, 3.28, 10.65], [1.81, 14.56, 10.73], [0.0, 1.22, 11.18], [7.23, 8.29, 11.56], [1.81, 10.32, 12.01], [0.0, 4.69, 12.21], [0.0, 14.55, 12.79], [1.81, 6.65, 12.89], [1.81, 12.6, 13.46], [7.23, 2.41, 13.64], [1.8, 0.38, 14.08], [1.81, 9.08, 14.45], [7.22, 6.61, 15.02], [0.01, 11.15, 15.02], [1.8, 3.99, 15.02], [7.23, 14.01, 15.54], [7.23, 1.71, 16.28], [1.82, 11.79, 16.98], [7.23, 4.58, 17.09], [0.02, 9.12, 17.0], [1.81, 6.64, 17.66], [1.81, 15.3, 17.75], [7.23, 13.3, 18.32], [1.79, 3.02, 18.43], [7.23, 1.06, 18.95], [5.43, 9.11, 6.51], [3.62, 10.94, 7.38], [5.43, 5.48, 7.31], [3.62, 7.5, 7.86], [3.61, 14.64, 8.29], [5.43, 1.27, 8.65], [5.43, 12.53, 8.65], [3.62, 4.0, 8.74], [5.43, 9.63, 9.33], [5.42, 6.15, 10.08], [3.61, 11.91, 10.7], [5.43, 3.28, 10.65], [5.43, 14.56, 10.73], [3.62, 1.22, 11.18], [3.61, 8.29, 11.56], [5.42, 10.32, 12.01], [3.62, 4.69, 12.21], [3.62, 14.55, 12.79], [5.43, 6.65, 12.89], [5.43, 12.6, 13.46], [3.61, 2.41, 13.64], [5.42, 0.38, 14.09], [5.44, 9.1, 14.43], [3.63, 6.61, 15.01], [3.62, 11.15, 15.02], [5.43, 3.98, 15.04], [3.61, 14.02, 15.53], [3.62, 1.7, 16.26], [5.44, 11.75, 16.97], [3.6, 4.55, 17.06], [3.66, 9.12, 16.98], [5.41, 6.54, 17.79], [5.42, 15.3, 17.68], [3.63, 13.31, 18.3], [5.44, 3.04, 18.55], [3.61, 1.09, 18.91], [0.95, 1.18, 34.45], [6.94, 15.02, 33.08], [2.08, 15.02, 31.73], [0.75, 1.18, 29.1], [6.76, 15.03, 27.74], [1.91, 15.02, 26.39], [0.69, 1.04, 24.12], [6.67, 14.97, 22.66], [1.79, 15.0, 21.3], [0.95, 5.13, 34.45], [6.94, 3.16, 33.08], [2.08, 3.15, 31.73], [0.75, 5.14, 29.1], [6.76, 3.16, 27.74], [1.91, 3.16, 26.39], [0.57, 5.19, 23.86], [6.65, 3.11, 22.78], [1.65, 3.0, 21.34], [4.57, 3.15, 34.45], [3.32, 1.18, 33.08], [5.7, 1.18, 31.73], [4.37, 3.16, 29.1], [3.14, 1.18, 27.74], [5.53, 1.18, 26.39], [4.24, 3.31, 23.89], [3.01, 1.14, 22.74], [5.36, 1.24, 21.53], [0.95, 9.09, 34.45], [6.94, 7.11, 33.08], [2.08, 7.11, 31.73], [0.75, 9.09, 29.1], [6.76, 7.12, 27.74], [1.91, 7.12, 26.39], [0.39, 8.91, 23.25], [6.47, 6.86, 22.01], [1.48, 6.57, 20.62], [4.57, 7.11, 34.45], [3.32, 5.13, 33.08], [5.7, 5.13, 31.73], [4.37, 7.12, 29.1], [3.14, 5.14, 27.74], [5.53, 5.14, 26.39], [4.15, 7.23, 23.25], [2.9, 5.08, 22.33], [5.01, 5.23, 20.43], [0.95, 13.04, 34.45], [6.94, 11.06, 33.08], [2.08, 11.06, 31.73], [0.75, 13.05, 29.1], [6.76, 11.07, 27.74], [1.91, 11.07, 26.39], [0.7, 12.8, 23.7], [6.38, 11.05, 22.56], [1.87, 9.68, 19.12], [4.57, 11.06, 34.45], [3.32, 9.09, 33.08], [5.7, 9.09, 31.73], [4.37, 11.07, 29.1], [3.14, 9.09, 27.74], [5.53, 9.09, 26.39], [3.85, 10.61, 23.1], [2.62, 8.74, 21.66], [5.45, 9.26, 19.19], [4.57, 15.02, 34.45], [3.32, 13.04, 33.08], [5.7, 13.04, 31.73], [4.37, 15.03, 29.1], [3.14, 13.05, 27.74], [5.53, 13.05, 26.39], [4.3, 14.96, 24.01], [3.01, 13.01, 22.48], [5.36, 13.07, 21.29]], "relaxed_positions_A": [[1.81, 9.11, 6.51], [7.23, 10.94, 7.38], [1.81, 5.48, 7.31], [7.23, 7.5, 7.86], [7.23, 14.64, 8.29], [1.81, 1.27, 8.65], [1.81, 12.53, 8.65], [7.23, 4.0, 8.74], [1.81, 9.63, 9.33], [1.81, 6.15, 10.08], [7.23, 11.91, 10.7], [1.81, 3.28, 10.65], [1.81, 14.56, 10.73], [0.0, 1.22, 11.18], [7.23, 8.29, 11.56], [1.81, 10.32, 12.01], [0.0, 4.69, 12.21], [0.0, 14.55, 12.79], [1.81, 6.65, 12.89], [1.81, 12.6, 13.46], [7.23, 2.4, 13.63], [1.81, 0.39, 14.04], [1.81, 9.1, 14.47], [7.23, 6.62, 15.0], [0.0, 11.19, 15.02], [1.8, 4.01, 15.01], [7.23, 14.05, 15.54], [7.23, 1.75, 16.29], [1.82, 11.81, 17.0], [7.23, 4.59, 17.03], [0.02, 9.16, 17.03], [1.81, 6.61, 17.74], [1.81, 15.34, 17.76], [7.23, 13.35, 18.31], [1.78, 3.09, 18.46], [7.22, 1.12, 18.96], [5.43, 9.11, 6.51], [3.62, 10.94, 7.38], [5.43, 5.48, 7.31], [3.62, 7.5, 7.86], [3.61, 14.64, 8.29], [5.43, 1.27, 8.65], [5.43, 12.53, 8.65], [3.62, 4.0, 8.74], [5.43, 9.63, 9.33], [5.42, 6.15, 10.08], [3.61, 11.91, 10.7], [5.43, 3.28, 10.65], [5.43, 14.56, 10.73], [3.62, 1.22, 11.18], [3.61, 8.29, 11.56], [5.42, 10.32, 12.01], [3.62, 4.69, 12.21], [3.62, 14.55, 12.79], [5.43, 6.65, 12.89], [5.43, 12.6, 13.46], [3.62, 2.4, 13.63], [5.42, 0.39, 14.06], [5.44, 9.12, 14.45], [3.63, 6.61, 15.0], [3.62, 11.19, 15.02], [5.42, 4.01, 15.02], [3.62, 14.05, 15.54], [3.6, 1.75, 16.28], [5.43, 11.77, 17.01], [3.6, 4.57, 17.03], [3.65, 9.16, 17.0], [5.42, 6.52, 17.79], [5.42, 15.35, 17.69], [3.62, 13.35, 18.3], [5.44, 3.13, 18.56], [3.61, 1.15, 18.94], [0.91, 1.13, 34.48], [6.9, 14.97, 33.11], [2.04, 14.97, 31.76], [0.71, 1.14, 29.13], [6.72, 14.98, 27.77], [1.87, 14.98, 26.42], [0.71, 1.01, 24.16], [6.66, 14.96, 22.71], [1.76, 15.0, 21.3], [0.91, 5.08, 34.48], [6.9, 3.11, 33.11], [2.04, 3.11, 31.76], [0.71, 5.09, 29.13], [6.72, 3.11, 27.77], [1.87, 3.11, 26.42], [0.55, 5.21, 23.88], [6.66, 3.08, 22.87], [1.66, 3.02, 21.39], [4.53, 3.11, 34.48], [3.28, 1.13, 33.11], [5.66, 1.13, 31.76], [4.33, 3.11, 29.13], [3.1, 1.14, 27.77], [5.49, 1.14, 26.42], [4.23, 3.3, 23.94], [3.01, 1.12, 22.78], [5.37, 1.25, 21.57], [0.91, 9.04, 34.48], [6.9, 7.06, 33.11], [2.04, 7.06, 31.76], [0.71, 9.05, 29.13], [6.72, 7.07, 27.77], [1.87, 7.07, 26.42], [0.37, 8.93, 23.33], [6.48, 6.85, 22.11], [1.53, 6.64, 20.7], [4.53, 7.06, 34.48], [3.28, 5.09, 33.11], [5.66, 5.08, 31.76], [4.33, 7.07, 29.13], [3.1, 5.09, 27.77], [5.49, 5.09, 26.42], [4.15, 7.24, 23.29], [2.9, 5.08, 22.38], [5.03, 5.27, 20.46], [0.91, 12.99, 34.48], [6.9, 11.02, 33.11], [2.04, 11.02, 31.76], [0.71, 13.0, 29.13], [6.72, 11.02, 27.77], [1.87, 11.02, 26.42], [0.7, 12.81, 23.75], [6.36, 11.07, 22.61], [1.87, 9.7, 19.15], [4.53, 11.02, 34.48], [3.28, 9.04, 33.11], [5.66, 9.04, 31.76], [4.33, 11.02, 29.13], [3.1, 9.05, 27.77], [5.49, 9.05, 26.42], [3.84, 10.67, 23.23], [2.6, 8.83, 21.81], [5.44, 9.27, 19.21], [4.53, 14.97, 34.48], [3.28, 12.99, 33.11], [5.66, 12.99, 31.76], [4.33, 14.98, 29.13], [3.1, 13.0, 27.77], [5.49, 13.0, 26.42], [4.32, 14.95, 24.07], [2.99, 13.03, 22.51], [5.35, 13.07, 21.3]], "largest_force_eV_per_A": 0.04}, "notes_on_the_results": {"warnings": ["The joined cell has rearranged, moving an atom of Te in PtTe₂ by 2.4 Å, and another search could end elsewhere.", "The crystals have begun to react or mix, and the values include that. These atoms have lost at least half of their shortest bonds to their own crystal, and are bonded to the other: 2 Te of PtTe₂ (from Pt to Zr)."]}, "run_times": ["structure search with the learned potential PET-MAD and D3 (144 atoms): 286 s on 16 vCPUs (AMD EPYC).", "r²SCAN+rVV10 relaxation of a slab in our DFT code, 3 runs (72 to 144 atoms): 129 to 543 s each on 16 vCPUs (Intel Xeon).", "r²SCAN+rVV10 single point of a slab in our DFT code, 3 runs (72 to 144 atoms): 119 to 1,392 s each on 16 vCPUs (Intel Xeon)."]}